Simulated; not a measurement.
{"material": "Au(001) on MoB₂(10−14) (rhombohedral MoB₂ structure)", "family": "metal films on borides", "design": {"metal": "Au(001)", "substrate": "MoB2(10-14)"}, "interface": "Au(001) on MoB₂(10−14) (rhombohedral MoB₂ structure)", "metal_structure": "fcc", "model": "A clean film on a clean face, at 0 K. It is strained to a common cell with at least six of its atoms to a layer, and never to a smaller one or a multiple of that, even where the two lattices match, so it usually meets the face at many different sites. The work of adhesion is the work to part them, or twice the metal's surface energy if that is less. The contact angle follows from it by the Young–Dupré equation.", "method": "r²SCAN+rVV10 with PAW at 450 eV, in the DFT code. The learned potential PET-MAD searched for the face's reconstruction and the film's placing, and DFT relaxed the lowest that it found, with the ceramic's lower half held and the film's outer layers rigid. There is no dipole correction. Each material's crystal and surface energy, and an insulator's band edges, were calculated once beforehand, and aren't among this design's timed runs.", "check_against_measurements": {"summary": "The work of adhesion was compared with published wetting, mostly read at second hand (Samsonov 1973, Passerone 2006 and 2007, and others). Nearly all is of liquid drops, whose works were divided by 0.78, the median ratio of the liquids' measured tensions to the calculated surface energies. On 18 pairs, changes were 1.21 J/m² off, against 1.36 for predicting none. All 18 were calculated to wet fully, though 13 were measured at over 90°, perhaps on oxidised faces. Each value is then twice the metal's surface energy, whatever the substrate. With one disputed pair, Cu on TiB₂, the method is no better than predicting no change. The height is unchecked. Those pairs are all on TiB₂, ZrB₂ and HfB₂, so the other borides are unchecked, as are films of Sb, Bi and compounds.", "properties": {"work of adhesion": {"bar": "missed, with an error in a change of 1.21 J/m² where at most 0.45 was allowed, and 55% of signs right where 80% were needed", "least_change_taken_as_resolved": "1.3 J/m²"}}}, "known_limit": "The work to part is the strained film's, while the metal's surface energy is the unstrained one. The contact angle, the cap on the work of adhesion and any interface energy therefore mix the two, and may be biased where the strain changes the film's area by over 5%, as it does in this cell. The size of that bias wasn't calculated.", "caution": "Some of these results are doubtful; see the notes after them.", "work_of_adhesion_J_per_m2": 2.79, "work_to_part_J_per_m2": 2.86, "work_to_part_before_sides_relax_J_per_m2": 3.26, "work_to_part_by_PET_MAD_J_per_m2": 2.03, "given_back_as_sides_relax_J_per_m2": {"film": 0.22, "ceramic": 0.17}, "contact_angle_degrees": 0, "metal_surface_energy_J_per_m2": 1.39, "ceramic_surface_energy_mean_of_both_faces_J_per_m2": 2.72, "first_layer_above_highest_ceramic_atom_angstrom": 1.96, "first_layer_to_nearest_ceramic_atom": {"Au–B": {"least_angstrom": 2.15, "mean_angstrom": 2.45, "film_atoms": 9, "film_atoms_near_the_least": 6, "near_means_within_angstrom": 0.35}, "Au–Mo": {"least_angstrom": 2.86, "mean_angstrom": 2.95, "film_atoms": 9, "film_atoms_near_the_least": 9, "near_means_within_angstrom": 0.35}}, "in_the_top_angstrom_of_a_cell_of_the_bare_face": "4 B and 2 Mo", "area_angstrom2": 70.2, "film_principal_strains": [-0.0084, -0.0649], "angle_as_laid_between_film_shortest_in_plane_bond_and_face_shortest_repeat_degrees": 17.9, "k_mesh": [3, 3, 1], "crystals": ["MoB₂ is indexed in R-3m, with a = 3.010 Å, c = 20.848 Å, as DFT relaxed it. It started from the Materials Project's entry mp-2331, which PET-MAD relaxed first."], "structure_relaxed_by_PET_MAD": {"cell_angstrom": [[-8.332, 0.0, 0.0], [3.261, -8.419, 0.0], [0.0, 0.0, 27.574]], "elements": ["B", "B", "B", "Mo", "Mo", "Mo", "B", "B", "B", "B", "B", "B", "Mo", "Mo", "Mo", "B", "B", "B", "B", "B", "B", "Mo", "Mo", "Mo", "B", "B", "B", "B", "B", "B", "Mo", "Mo", "Mo", "B", "B", "B", "B", "B", "B", "Mo", "Mo", "Mo", "B", "B", "B", "B", "B", "B", "Mo", "Mo", "Mo", "B", "B", "B", "B", "B", "B", "Mo", "Mo", "Mo", "B", "B", "B", "B", "B", "B", "Mo", "Mo", "Mo", "B", "B", "B", "Au", "Au", "Au", "Au", "Au", "Au", "Au", "Au", "Au", "Au", "Au", "Au", "Au", "Au", "Au", "Au", "Au", "Au", "Au", "Au", "Au", "Au", "Au", "Au", "Au", "Au", "Au", "Au", "Au", "Au", "Au", "Au", "Au", "Au", "Au", "Au"], "positions_angstrom": [[0.429, -6.287, 5.642], [-0.658, -3.481, 5.642], [-1.745, -0.674, 5.642], [1.458, -4.276, 5.605], [0.371, -1.469, 5.605], [2.545, -7.082, 5.605], [-3.638, -7.864, 5.5], [-4.725, -5.057, 5.5], [-5.812, -2.251, 5.5], [-3.693, -6.271, 6.03], [-4.78, -3.465, 6.03], [-5.867, -0.658, 6.03], [-1.596, -7.073, 6.47], [-2.683, -4.266, 6.47], [-3.77, -1.46, 6.47], [-0.494, -5.031, 6.341], [-1.581, -2.225, 6.341], [0.593, -7.838, 6.341], [0.823, -4.522, 7.714], [-0.264, -1.716, 7.714], [1.91, -7.328, 7.714], [-4.208, -8.085, 7.805], [-5.295, -5.278, 7.805], [-6.382, -2.472, 7.805], [-3.097, -6.041, 7.842], [-4.184, -3.234, 7.842], [-5.271, -0.428, 7.842], [-2.194, -7.305, 8.647], [-3.281, -4.498, 8.647], [-4.368, -1.692, 8.647], [-1.04, -5.244, 8.709], [-2.128, -2.438, 8.709], [0.047, -8.051, 8.709], [1.189, -5.994, 8.776], [0.102, -3.188, 8.776], [-0.985, -0.382, 8.776], [-4.782, -8.309, 10.054], [-5.869, -5.503, 10.056], [-6.955, -2.698, 10.054], [-3.644, -6.254, 10.132], [-4.73, -3.45, 10.134], [-5.817, -0.64, 10.131], [-1.408, -7.001, 10.204], [-2.494, -4.197, 10.204], [-3.583, -1.39, 10.204], [-1.612, -5.467, 11.007], [-2.7, -2.663, 11.004], [-0.527, -8.272, 11.004], [0.622, -6.212, 11.048], [-0.465, -3.409, 11.045], [-1.552, -0.602, 11.045], [-5.516, -6.98, 11.115], [-6.603, -4.174, 11.116], [-7.691, -1.369, 11.108], [-4.235, -6.488, 12.404], [-5.317, -3.689, 12.402], [-6.408, -0.878, 12.391], [-2.03, -7.244, 12.436], [-3.114, -4.442, 12.438], [-4.206, -1.634, 12.436], [-0.92, -5.195, 12.634], [-2.009, -2.394, 12.623], [0.161, -7.998, 12.623], [-0.021, -6.458, 13.36], [-1.102, -3.65, 13.359], [-2.192, -0.844, 13.329], [1.126, -4.409, 13.316], [0.031, -1.599, 13.293], [2.198, -7.205, 13.307], [-3.958, -8.001, 13.263], [-5.041, -5.196, 13.285], [-6.133, -2.389, 13.259], [-11.805, -3.087, 15.087], [-10.118, -0.621, 15.446], [-7.935, -6.234, 15.512], [-8.925, -3.383, 15.477], [-7.47, 0.206, 15.391], [-5.277, -5.385, 15.443], [-6.255, -2.541, 15.402], [-12.967, -0.164, 15.079], [-10.797, -5.84, 15.141], [-12.372, -4.409, 17.751], [-12.594, -1.684, 17.56], [-12.61, 1.055, 17.712], [-9.623, -4.629, 17.789], [-9.811, -1.816, 17.848], [-9.812, 1.089, 17.767], [-6.843, -4.429, 17.712], [-7.052, -1.558, 17.829], [-7.036, 1.261, 17.829], [-11.047, -3.095, 20.024], [-11.208, -0.288, 20.024], [-8.108, -5.901, 20.024], [-8.27, -3.095, 20.024], [-8.431, -0.288, 20.024], [-5.331, -5.901, 20.024], [-5.492, -3.095, 20.024], [-13.986, -0.288, 20.024], [-10.886, -5.901, 20.024], [-12.355, -4.498, 22.074], [-12.516, -1.691, 22.074], [-12.678, 1.115, 22.074], [-9.578, -4.498, 22.074], [-9.739, -1.691, 22.074], [-9.9, 1.115, 22.074], [-6.8, -4.498, 22.074], [-6.962, -1.691, 22.074], [-7.123, 1.115, 22.074]]}, "structure_relaxed_by_DFT": {"cell_angstrom": [[-8.332, 0.0, 0.0], [3.261, -8.419, 0.0], [0.0, 0.0, 27.574]], "elements": ["B", "B", "B", "Mo", "Mo", "Mo", "B", "B", "B", "B", "B", "B", "Mo", "Mo", "Mo", "B", "B", "B", "B", "B", "B", "Mo", "Mo", "Mo", "B", "B", "B", "B", "B", "B", "Mo", "Mo", "Mo", "B", "B", "B", "B", "B", "B", "Mo", "Mo", "Mo", "B", "B", "B", "B", "B", "B", "Mo", "Mo", "Mo", "B", "B", "B", "B", "B", "B", "Mo", "Mo", "Mo", "B", "B", "B", "B", "B", "B", "Mo", "Mo", "Mo", "B", "B", "B", "Au", "Au", "Au", "Au", "Au", "Au", "Au", "Au", "Au", "Au", "Au", "Au", "Au", "Au", "Au", "Au", "Au", "Au", "Au", "Au", "Au", "Au", "Au", "Au", "Au", "Au", "Au", "Au", "Au", "Au", "Au", "Au", "Au", "Au", "Au", "Au"], "positions_angstrom": [[0.429, -6.287, 5.642], [-0.658, -3.481, 5.642], [-1.745, -0.674, 5.642], [1.458, -4.276, 5.605], [0.371, -1.469, 5.605], [2.545, -7.082, 5.605], [-3.638, -7.864, 5.5], [-4.725, -5.057, 5.5], [-5.812, -2.251, 5.5], [-3.693, -6.271, 6.03], [-4.78, -3.465, 6.03], [-5.867, -0.658, 6.03], [-1.596, -7.073, 6.47], [-2.683, -4.266, 6.47], [-3.77, -1.46, 6.47], [-0.494, -5.031, 6.341], [-1.581, -2.225, 6.341], [0.593, -7.838, 6.341], [0.823, -4.522, 7.714], [-0.264, -1.716, 7.714], [1.91, -7.328, 7.714], [-4.208, -8.085, 7.805], [-5.295, -5.278, 7.805], [-6.382, -2.472, 7.805], [-3.097, -6.041, 7.842], [-4.184, -3.234, 7.842], [-5.271, -0.428, 7.842], [-2.194, -7.305, 8.647], [-3.281, -4.498, 8.647], [-4.368, -1.692, 8.647], [-1.04, -5.244, 8.709], [-2.128, -2.438, 8.709], [0.047, -8.051, 8.709], [1.189, -5.994, 8.776], [0.102, -3.188, 8.776], [-0.985, -0.382, 8.776], [-4.805, -8.316, 10.037], [-5.892, -5.512, 10.039], [-6.979, -2.706, 10.037], [-3.65, -6.255, 10.134], [-4.735, -3.449, 10.133], [-5.824, -0.641, 10.13], [-1.425, -7.005, 10.188], [-2.51, -4.201, 10.189], [-3.599, -1.394, 10.189], [-1.614, -5.465, 10.983], [-2.703, -2.663, 10.981], [-0.532, -8.272, 10.979], [0.603, -6.218, 11.018], [-0.483, -3.416, 11.018], [-1.571, -0.609, 11.015], [-5.524, -6.982, 11.105], [-6.61, -4.178, 11.101], [-7.7, -1.372, 11.095], [-4.252, -6.494, 12.395], [-5.337, -3.694, 12.377], [-6.433, -0.879, 12.372], [-2.021, -7.234, 12.412], [-3.103, -4.436, 12.413], [-4.2, -1.626, 12.409], [-0.916, -5.188, 12.607], [-2.004, -2.39, 12.596], [0.171, -7.992, 12.586], [-0.016, -6.454, 13.33], [-1.1, -3.646, 13.341], [-2.188, -0.839, 13.294], [1.123, -4.41, 13.304], [0.027, -1.6, 13.289], [2.196, -7.212, 13.302], [-3.993, -8.01, 13.23], [-5.074, -5.2, 13.24], [-6.165, -2.394, 13.202], [-11.747, -3.171, 15.059], [-10.239, -0.662, 15.42], [-7.971, -6.248, 15.476], [-8.879, -3.381, 15.458], [-7.542, 0.194, 15.377], [-5.273, -5.361, 15.408], [-6.159, -2.51, 15.35], [-13.037, -0.1, 15.024], [-10.821, -5.87, 15.173], [-12.428, -4.392, 17.712], [-12.506, -1.67, 17.363], [-12.577, 1.056, 17.672], [-9.68, -4.622, 17.707], [-9.739, -1.79, 17.794], [-9.762, 1.113, 17.65], [-6.899, -4.412, 17.596], [-6.97, -1.551, 17.756], [-7.001, 1.274, 17.75], [-11.046, -3.076, 19.885], [-11.207, -0.269, 19.885], [-8.107, -5.882, 19.885], [-8.268, -3.076, 19.885], [-8.43, -0.269, 19.885], [-5.33, -5.882, 19.885], [-5.491, -3.076, 19.885], [-13.985, -0.269, 19.885], [-10.885, -5.882, 19.885], [-12.354, -4.479, 21.935], [-12.515, -1.672, 21.935], [-12.676, 1.134, 21.935], [-9.577, -4.479, 21.935], [-9.738, -1.672, 21.935], [-9.899, 1.134, 21.935], [-6.799, -4.479, 21.935], [-6.96, -1.672, 21.935], [-7.122, 1.134, 21.935]]}, "work_of_adhesion_is_capped": "The calculated work to part is larger than the metal's own work of cohesion, so the work of adhesion is the latter. The work to part is the interface's, and a margin of under about 0.1 J/m² doesn't settle which would break first.", "notes_on_the_results": {"warnings": ["The first layer's atoms have moved sideways against one another by 0.7 Å in rms, so that layer has turned or rearranged under the rest of the film, and the results are for that structure. In PET-MAD this placing takes 2.03 J/m² to part, against a median of 2.03 for all 16."]}, "run_times": ["search of a film's placings with PET-MAD (108 atoms): 73 s on 16 vCPUs (Intel Xeon).", "r²SCAN+rVV10 relaxation of a slab, 5 runs (36 to 108 atoms): 40 to 409 s each on 16 vCPUs (AMD EPYC)."]}